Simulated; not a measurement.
{"formula": "CaGeO3", "space_group": "Pnma", "property": "the thermal expansion, the Grüneisen parameter, and the volume and bulk modulus when warm", "method": {"name": "quasi-harmonic phonons, starting from the crystal as relaxed in r²SCAN", "program": "The DFT code; the learned potential PET-OMAD; the learned potential PET-MAD; the learned potential PET-OMat", "settings": {"functional": "PBEsol", "axes": false}, "run_in": "PBEsol", "by_quantity": ["bulk modulus: PBEsol, Reuss's bound at 300 K, on the crystal relaxed again in that", "Grüneisen parameter: PBEsol, quasi-harmonic to first order, at 300 K, on the crystal relaxed again in that", "heat capacity: PBEsol, quasi-harmonic to first order, at constant pressure, with the electrons' part, if any, at 300 K, on the crystal relaxed again in that", "linear thermal expansion: PBEsol, quasi-harmonic to first order, at 300 K, on the crystal relaxed again in that; a mean over directions", "mean linear thermal expansion: PBEsol, quasi-harmonic to first order, on the crystal relaxed again in that; a mean over directions"], "in_general": "Phonons at a few wavevectors are calculated with the crystal pulled and pushed, after relaxing it in the chosen functional. Grüneisen's relation gives the expansion, at the volume of 0 K. Further anharmonicity and magnetic disorder are left out. For 50 simple crystals at 300 K, PBEsol and r²SCAN were typically 5–10% off measurement, and one time in ten a quarter off (Adachi, 2009; Corruccini and Gniewek, 1961; others). The DFT code gives the forces and stresses. Our own scripts take the compliance and the phonons by finite differences, and sum over the modes. Learned potentials, on structures that they relaxed, usually guide the choice of wavevectors and swelling.", "caveats": ["Learned potentials only chose its wavevectors and screened its stability.", "This first-order formula was chosen here over the full quasi-harmonic one because it matched measured expansions better, and this crystal may have been among those compared."]}, "caution": "Some of these results are doubtful; see the notes after them.", "structure": {"cell": {"a": 5.285, "b": 7.449, "c": 5.261}, "sites": [["Ca", "4c", 0.035, 0.25, 0.493], ["Ge", "4a", 0, 0, 0], ["O", "4c", 0.4882, 0.25, 0.5676], ["O", "8d", 0.2145, 0.5351, 0.7136]], "relaxed_in": "r²SCAN", "starting_structure": "a calculated one from the Materials Project"}, "values": {"mean_linear_thermal_expansion_at_300_K_by_PBEsol_in_10⁻⁶/K": 9.5, "mean_linear_thermal_expansion_from_300_to_1000_K_by_PBEsol_in_10⁻⁶/K": 11.3, "mean_Grüneisen_parameter_at_300_K_by_PBEsol": 1.63, "thermal_pressure_coefficient_at_300_K_by_PBEsol_in_MPa/K": 5.03, "Reuss_bulk_modulus_at_300_K_by_PBEsol_in_GPa": "174.1 (and 184.2 at 0 K without vibrations)", "heat_capacity_at_constant_pressure_at_300_K_by_PBEsol_in_J/(K·mol_of_atoms)": 19.8, "volume_at_300_K_with_vibrations_by_PBEsol_in_Å³_per_atom": "10.54 (and 10.40 without them)", "mean_linear_thermal_expansion_at_300_K_in_the_full_quasi-harmonic_approximation_by_PBEsol_in_10⁻⁶/K": 9.9, "share_of_the_positive_part_of_the_expansion_at_300_K_that_modes_with_a_negative_Grüneisen_parameter_cancel_by_PBEsol_in_%": 0}, "notes_on_the_results": {"notes": ["Thermal expansion, quasi-harmonic to first order, in the DFT code with PBEsol, after relaxing the crystal again in that method, to 10.40 Å³ per atom. The phonons are frozen waves at one special wavevector, in a supercell of 40 atoms, with the crystal pulled and pushed by up to 0.8%. The wavevectors were chosen by the learned potentials PET-OMAD and PET-MAD, which give 9.4 and 8.6 × 10⁻⁶/K for the mean coefficient, on structures that the potentials relaxed and DFT didn't. In our tests such a set typically missed a denser one's mean coefficient by 1%, and one time in ten by 4%.", "At 300 K the mean linear coefficient is 9.5 × 10⁻⁶/K. The mean coefficient is 3.3 at 100 K, 7.4 at 200 K, 10.5 at 400 K, 11.1 at 500 K, 11.6 at 700 K, 12.0 at 1000 K and 12.1 at 1300 K, and averages 11.3 from 300 to 1000 K. The modes and the stiffness are kept as at 0 K, so a real crystal's coefficient usually rises further when hot.", "At 300 K the coefficient is the mean Grüneisen parameter, 1.63, times the heat capacity, 3.09 J/(K cm³), over three times the bulk modulus, 177.4 GPa by Reuss's bound, all at the volume that zero-point motion gives at 0 K. The first two multiply to the thermal pressure coefficient, by which the pressure rises at fixed volume: 5.03 MPa/K. The full quasi-harmonic approximation, which lets the crystal soften as it swells and here, as a simplification, takes each frequency as a straight line in the strain, gives 9.9 × 10⁻⁶/K, and in insulators tends to overshoot.", "The lowest third of the modes, at 179 cm⁻¹ on average and with 43% of their kinetic energy on Ca, have a Grüneisen parameter of 1.52, and add 3.5 × 10⁻⁶/K to the mean coefficient. For the middle third (316 cm⁻¹, 55% on O) those are 1.58 and 3.2, and for the highest (544 cm⁻¹, 94% on O) 1.87 and 2.7. In our test, a finer set of wavevectors typically moved such a parameter by under 0.1, but by up to 0.4, and a frequency by up to 6%. No mode at these wavevectors has a negative Grüneisen parameter.", "Zero-point motion changes the static crystal's volume by +0.95%, and warming to 300 K by a further +0.45%, which makes 10.54 Å³ per atom. That takes the bulk modulus from the static crystal's 184.2 GPa to 174.1. The heat capacity at 300 K is 19.5 J/(K·mol of atoms) at constant volume, and 19.8 at constant pressure.", "The calculated modes' frequencies follow, in cm⁻¹ at the volume of 0 K, with each one's Grüneisen parameter under an even pressure in brackets. At q = (0, 1/2, 0): 2 × 99 (1.04), 2 × 103 (0.94), 2 × 158 (1.74), 2 × 167 (2.04), 2 × 178 (1.54), 2 × 193 (1.26), 2 × 201 (1.98), 2 × 213 (1.80), 2 × 233 (1.67), 2 × 246 (1.19), 2 × 249 (1.46), 2 × 255 (1.77), 2 × 279 (1.49), 2 × 280 (1.31), 2 × 303 (1.95), 2 × 337 (1.65), 2 × 351 (1.39), 2 × 361 (1.54), 2 × 368 (1.64), 2 × 382 (1.64), 2 × 416 (3.48), 2 × 427 (1.04), 2 × 461 (1.17), 2 × 483 (1.28), 2 × 506 (1.27), 2 × 508 (2.57), 2 × 588 (2.18), 2 × 614 (2.11), 2 × 703 (1.78), 2 × 732 (1.80). Here q is in the reciprocal axes of the conventional cell.", "In DFT the crystal is stable at the wavevectors that were calculated, near the volume that zero-point motion gives it, and hasn't been tested elsewhere. It is stable throughout the zone in the learned potentials PET-OMAD, PET-MAD and PET-OMat, on structures that the potentials relaxed and DFT didn't. Left out are defects, melting and other changes of phase, and any anharmonicity beyond the modes' shift with strain."], "on_the_method": {"caveats": ["The wavevectors were chosen by the learned potentials PET-OMAD and PET-MAD, which give 9.4 and 8.6 × 10⁻⁶/K for the mean coefficient, on structures that the potentials relaxed and DFT didn't. In our tests such a set typically missed a denser one's mean coefficient by 1%, and one time in ten by 4%.", "For the middle third (316 cm⁻¹, 55% on O) those are 1.58 and 3.2, and for the highest (544 cm⁻¹, 94% on O) 1.87 and 2.7. In our test, a finer set of wavevectors typically moved such a parameter by under 0.1, but by up to 0.4, and a frequency by up to 6%."]}}, "run_times": {"this_calculation": ["PBEsol single point, 26 runs (20 atoms): from 6 s (120 k-points) to 10 s (200 k-points) on 4 vCPUs (AMD EPYC), summing to 3.0 min.", "PBEsol single point, 16 runs (40 atoms, 60 k-points): 15 to 60 s each on 16 vCPUs, summing to 7.1 min.", "PBEsol relaxation (20 atoms, 54 k-points, 6 steps): 10 s on 4 vCPUs (AMD EPYC).", "The learned potential PET-OMAD, relaxation, and quasi-harmonic phonons in supercells (20-atom unit cell): 1.9 min on 4 vCPUs (AMD EPYC).", "The learned potential PET-MAD, relaxation, and quasi-harmonic phonons in supercells (20-atom unit cell): 2.7 min on 4 vCPUs (AMD EPYC).", "The learned potential PET-OMat, relaxation, and quasi-harmonic phonons in supercells (20-atom unit cell): 2.0 min on 4 vCPUs (AMD EPYC).", "Together these used 2.5 vCPU-hours."]}}